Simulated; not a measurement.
{"formula": "CoPt9Al2", "space_group": "P4/mmm", "property": "plasma frequency and Fermi velocity", "method": {"name": "r²SCAN", "program": "The DFT code and BoltzTraP2 26.3.1", "known_error": "In our tests on 28 metals, its plasma frequencies missed the measured ones by 13% in the median and were mostly too high, most of all in the magnets Fe and FeSn, at 1.7 and 2.6 times the measured."}, "notes": ["BoltzTraP2 interpolated the bands from 760 irreducible k-points. The sums over the Fermi surface are at 300 K, without spin–orbit coupling. The plasma frequency is Drude's, unscreened. All electrons are taken to have one mean free path λ, which isn't calculated. Correlations that make electrons heavier are left out.", "These are the figures of the magnetic order that is given, and can change much with that order.", "The remaining notes are on the crystal's structure and ground state.", "r²SCAN puts the magnetic metals Cr, Fe and Co too low in energy beside many of their compounds, so one that has been made can seem unstable, most of all where that element is among its competing phases.", "r²SCAN can give a metal moments that are too large, or that the real one lacks, and can choose the wrong order."], "values": {"plasma_frequency_eV": 4.82, "rms_fermi_velocity_1e5_m_per_s": 4.31, "resistivity_times_mean_free_path_1e-16_ohm_m2": 9.85, "lowest_plasma_frequency_eV": 4.21, "highest_plasma_frequency_eV": 5.1, "resistivity_times_mean_free_path_along_best_axis_1e-16_ohm_m2": 8.86, "resistivity_times_mean_free_path_along_worst_axis_1e-16_ohm_m2": 12.7, "spin_polarisation_of_current_percent": 8}, "structure": {"cell": {"a": 3.881, "c": 11.672}, "sites": [["Co", "1a", 0, 0, 0], ["Pt", "1c", 0.5, 0.5, 0], ["Pt", "2e", 0, 0.5, 0.5], ["Pt", "2h", 0.5, 0.5, 0.3334], ["Pt", "4i", 0, 0.5, 0.166], ["Al", "2g", 0, 0, 0.3324]], "relaxed_in": "r²SCAN", "starting_structure": "a calculated one from the Alexandria database"}, "ground_state": {"method": "r²SCAN", "program": "dft", "energy_above_hull_meV_per_atom": 18, "magnetic_order": "ferromagnetic"}, "notes_on_the_results": {"notes": ["The plasma frequency is 5.10 eV in the ab plane and 4.21 along c, with a root mean square of 4.82.", "The resistivity times λ is 8.86 × 10⁻¹⁶ Ω m² in the ab plane and 12.7 along c, with a harmonic mean of 9.85.", "The mean plasma frequency is 3.55 eV for the majority spin and 3.26 eV for the minority spin, which add in squares. In these sums the two spins have 0.37 and 0.33 states per eV and atom, with root-mean-square velocities of 4.38 and 4.23 × 10⁵ m/s. With one relaxation time, the current's spin polarisation is 8%, in favour of the majority spin."]}, "run_times": {"this_property": ["r²SCAN single point with band energies, 8 runs (12 atoms, 648 k-points, spin-polarised): from 25 s (bands at 56 k-points) to 2.8 min (bands at 320 k-points) on 16 vCPUs, summing to 7.0 min.", "BoltzTraP2, band interpolation and Boltzmann transport, 4 runs (12 atoms): from 8 s (18 bands, 56 irreducible k-points) to 12 s (18 bands, 760 irreducible k-points) on 4 vCPUs (AMD EPYC), summing to 37 s.", "Together these used 1.9 vCPU-hours."]}}